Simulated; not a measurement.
{"material": "amorphous In₆₀Ge₂₆Sn₁₄ oxide", "family": "amorphous oxide semiconductors", "design": {"base": "In", "second": "Ge", "second_percent": 26, "third": "Sn", "third_percent": 14, "fourth": null, "fourth_percent": 0}, "nominal_atomic_percent": {"Ge": 9.63, "In": 22.22, "O": 62.96, "Sn": 5.19}, "method": "One cell of this glass, which learned potentials quenched from the melt and DFT then relaxed. One cell's values scatter about the glass's. Springs kept the hot anions from pairing. So fast a quench leaves more disorder than a real glass has, and the composition may really crystallise or unmix. VASP then calculated the cells in r²SCAN+rVV10 at one k-point, without spin. A cell counts as relaxed if no force is over 0.15 eV/Å. A learned potential proposes how the ions follow a strain or a field, and directions in which it slides are pinned. That can leave one cell's modulus a fifth too high. The moduli are Voigt's averages, an upper bound. Neighbours are counted within 1.32 times the cation's usual distance to its three nearest anions, and their means are over the cations. The mean bond length averages each kind of bond's median. The formation energy is from the elements' crystals and molecules, whose runs had their own cutoff and k-meshes, with no correction. The electrons' responses are plain r²SCAN's. ε∞ is from our DFT code, by perturbation theory on a 3×3×3 mesh, with the cells as VASP had relaxed them. The ions' part of κ is VASP's, with Born charges from a finite field at one k-point. The spectrum is VASP's, of independent electrons on a 3×3×3 mesh, with the empty bands raised by HSE06's shift. Tauc's line is fitted where α is 30,000 to 200,000 per cm, and no gap is given where it ends well below the cells' lowest transitions. The index is at 633 nm, from our DFT code's ε∞, with that spectrum's dispersion.", "check_against_measurements": {"summary": "Against measurements on dense films and bulk glasses of oxides and oxynitrides, this method's mean error, and its root-mean-square error in a change, were: density 1% low and 5% (45 cases); Young's modulus 18% low and 21% (29 cases); index 1% high and 3% (34 cases); dielectric constant κ 3% low and 37% (76 cases); Tauc gap 13% low and 23% (31 cases, and 1 with no value). Over amorphous materials of all sorts, they were 1% high and 2% for 50 bond lengths, and 1% high and 13% for 53 coordination numbers. No formation energy or thermal conductivity was compared. Those cases had ε∞ from VASP's finite field at one k-point, so the index and κ with our DFT code's ε∞ haven't been compared with measurements.", "properties": {"density": {"bar": "met", "least_change_taken_as_resolved": "12%"}, "Young's modulus": {"bar": "missed, with an error in a change of 21% (23% among films), against a bar of 11% and 64% for predicting no change", "least_change_taken_as_resolved": "26%"}, "refractive index": {"bar": "missed, with an error in a change of 4.1% among films, against a bar of 3.5% and 19% for predicting no change", "least_change_taken_as_resolved": "7%"}, "dielectric constant κ": {"bar": "missed, with an error in a change of 37% (45% among films), against a bar of 15% and 90% for predicting no change", "least_change_taken_as_resolved": "57%"}, "mean bond length": {"bar": "missed, with an error in a change of 2.7% among films, against a bar of 2% and 22% for predicting no change", "least_change_taken_as_resolved": "4%"}, "mean coordination number": {"bar": "missed, with an error in a change of 13% (15% among films), against a bar of 10% and 69% for predicting no change", "least_change_taken_as_resolved": "17%"}}}, "atoms_in_the_cell": {"Ge": 9, "In": 22, "O": 61, "Sn": 5}, "density_g_per_cm3": 6.441, "youngs_modulus_gpa": 128.445, "mean_coordination": 5.389, "mean_bond_length_angstrom": 2.071, "formation_energy_ev_per_atom": -1.79, "static_dielectric_constant": 14.511, "refractive_index": 2.107, "bulk_modulus_gpa": 130.006, "shear_modulus_gpa": 48.095, "electronic_dielectric_constant": 4.223, "hse06_gap_between_levels_at_gamma_ev": 2.548, "failures": [], "structure_from_the_learned_potential": {"cubic_cell_side_angstrom": 10.711, "positions_angstrom": {"Ge": [[9.33, 9.649, 3.594], [8.507, 7.761, 0.051], [7.196, 10.382, 8.034], [7.375, 2.744, 2.724], [4.161, 8.973, 8.761], [8.539, 1.641, 5.427], [0.586, 2.701, 7.26], [3.009, 8.555, 2.311], [4.809, 4.453, 7.711]], "In": [[6.446, 3.663, 10.471], [1.199, 10.121, 8.484], [1.843, 8.805, 5.545], [6.868, 6.922, 7.814], [7.215, 5.793, 2.658], [9.37, 4.784, 5.495], [10.456, 3.356, 1.654], [10.676, 6.701, 2.922], [8.09, 0.393, 0.495], [8.277, 2.701, 8.095], [3.727, 0.801, 3.632], [5.52, 2.971, 5.289], [9.313, 8.15, 6.194], [9.787, 5.132, 9.392], [2.429, 3.56, 10.074], [1.064, 7.658, 10.545], [4.358, 6.427, 10.564], [0.592, 1.261, 4.318], [3.612, 0.879, 7.054], [6.211, 9.777, 5.301], [4.216, 4.076, 2.313], [1.832, 5.93, 7.571]], "O": [[3.533, 3.052, 4.197], [0.423, 6.63, 8.874], [4.38, 8.03, 1.349], [8.905, 6.054, 3.843], [1.217, 2.045, 2.539], [5.778, 5.13, 1.07], [7.336, 1.53, 3.985], [5.438, 10.182, 7.899], [4.576, 2.789, 7.231], [9.595, 0.237, 4.85], [5.418, 7.732, 9.167], [3.028, 9.533, 7.39], [7.904, 8.842, 7.666], [5.287, 9.99, 3.457], [2.231, 0.147, 5.017], [8.057, 8.89, 4.662], [0.719, 9.74, 10.414], [7.227, 7.438, 1.223], [2.807, 10.293, 1.931], [9.943, 4.023, 7.523], [1.644, 7.585, 1.838], [0.734, 4.759, 2.969], [3.134, 4.948, 0.745], [8.111, 9.818, 2.272], [7.542, 3.09, 6.168], [7.572, 0.977, 9.13], [3.646, 5.272, 8.715], [2.287, 1.59, 0.074], [8.572, 9.36, 10.177], [1.658, 1.291, 7.829], [3.429, 5.589, 3.726], [8.223, 6.565, 9.522], [2.912, 7.758, 9.511], [5.091, 5.089, 6.057], [5.933, 10.337, 0.606], [2.9, 7.048, 6.233], [9.816, 1.576, 7.063], [8.501, 3.977, 2.158], [7.44, 0.465, 6.425], [4.667, 2.649, 10.023], [0.459, 4.224, 10.659], [8.41, 3.611, 9.896], [5.882, 7.177, 3.481], [3.239, 8.343, 4.025], [0.759, 5.501, 5.663], [0.094, 10.235, 2.71], [10.565, 8.311, 4.336], [4.392, 1.942, 2.034], [6.322, 4.793, 8.519], [1.317, 2.787, 5.631], [6.943, 2.072, 1.176], [9.948, 7.097, 0.883], [0.346, 8.958, 6.996], [9.913, 1.442, 0.747], [3.565, 10.368, 9.683], [8.525, 6.306, 6.679], [9.597, 2.847, 4.552], [5.638, 7.936, 6.195], [6.181, 3.905, 3.451], [4.906, 0.897, 5.422], [1.706, 3.827, 8.103]], "Sn": [[0.953, 0.489, 1.143], [4.495, 6.826, 4.956], [1.973, 4.377, 4.493], [4.318, 0.914, 0.321], [6.156, 8.907, 2.08]]}}, "structure_relaxed_by_dft": {"cubic_cell_side_angstrom": 10.698, "positions_angstrom": {"Ge": [[9.333, 9.61, 3.556], [8.37, 7.756, 10.69], [7.383, 10.135, 8.315], [7.262, 2.777, 2.654], [4.123, 8.911, 8.77], [8.336, 1.573, 5.212], [0.777, 2.65, 7.32], [2.966, 8.553, 2.26], [4.737, 4.575, 7.733]], "In": [[6.428, 3.694, 10.334], [0.904, 10.411, 8.235], [1.941, 8.846, 5.592], [6.866, 6.885, 7.757], [7.215, 5.786, 2.633], [9.366, 4.689, 5.442], [10.401, 3.374, 1.614], [10.669, 6.709, 2.837], [7.982, 0.435, 0.563], [8.405, 2.41, 7.983], [3.783, 0.762, 3.797], [5.436, 3.015, 5.36], [9.354, 7.988, 6.041], [9.74, 5.062, 9.201], [2.416, 3.584, 10.095], [0.973, 7.804, 10.423], [4.374, 6.44, 10.617], [0.567, 1.273, 4.257], [4.031, 0.875, 7.549], [6.254, 9.758, 5.559], [4.207, 4.062, 2.323], [1.787, 5.981, 7.531]], "O": [[3.504, 3.047, 4.276], [0.366, 6.634, 8.83], [4.404, 8.016, 1.41], [8.915, 6.045, 3.815], [1.169, 2.081, 2.476], [5.787, 5.092, 1.067], [7.237, 1.432, 3.794], [5.662, 10.015, 7.821], [4.684, 2.875, 7.366], [9.558, 0.241, 4.807], [5.422, 7.724, 9.184], [3.092, 9.531, 7.396], [8.007, 8.722, 7.507], [5.3, 9.921, 3.679], [2.142, 0.091, 4.865], [8.021, 8.892, 4.632], [0.643, 9.869, 10.222], [7.142, 7.435, 1.202], [2.816, 10.291, 1.839], [9.956, 3.832, 7.389], [1.61, 7.59, 1.731], [0.691, 4.751, 2.965], [3.12, 4.952, 0.783], [8.137, 9.728, 2.202], [7.522, 3.045, 6.094], [7.504, 0.958, 9.194], [3.582, 5.403, 8.738], [2.275, 1.587, 0.064], [8.155, 9.373, 9.999], [2.034, 1.384, 7.81], [3.409, 5.572, 3.701], [8.201, 6.53, 9.48], [2.925, 7.853, 9.667], [4.986, 5.089, 6.037], [5.885, 10.36, 0.823], [2.915, 7.053, 6.225], [10.242, 1.328, 7.657], [8.447, 3.98, 2.132], [7.649, 0.516, 6.562], [4.603, 2.662, 10.093], [0.399, 4.242, 10.597], [8.353, 3.573, 9.677], [5.893, 7.132, 3.493], [3.182, 8.288, 3.975], [0.739, 5.529, 5.64], [0.082, 10.23, 2.639], [10.546, 8.297, 4.24], [4.381, 1.926, 2.173], [6.23, 4.957, 8.545], [1.212, 2.8, 5.595], [6.842, 2.147, 1.094], [9.871, 7.354, 0.848], [0.343, 8.909, 6.924], [9.817, 1.448, 0.748], [3.888, 10.525, 9.539], [8.564, 6.182, 6.674], [9.516, 2.762, 4.508], [5.66, 7.818, 6.192], [6.15, 3.915, 3.497], [4.942, 0.924, 5.608], [1.73, 3.914, 8.122]], "Sn": [[0.906, 0.512, 1.091], [4.471, 6.822, 4.917], [1.949, 4.382, 4.487], [4.275, 0.924, 0.456], [6.147, 8.888, 2.234]]}}, "run_times": ["r²SCAN response to a field in our DFT code, 4 runs (97 to 100 atoms): 25 to 31 s each on one H100."]}